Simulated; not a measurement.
{"formula": "Rb2LaNpO6", "space_group": "Fm-3m", "property": "spin–orbit splittings at the band edges", "method": {"name": "r²SCAN with spin–orbit coupling", "program": "dft", "known_error": "In our tests on 11 semiconductors with no atom heavier than tellurium, r²SCAN's split-off energies were typically 5% under the measured ones (in Carrier and Wei, arXiv:cond-mat/0403409), while its gaps are usually too narrow, and its spin splittings have had only one test against measurement (Sakano et al., arXiv:1205.3005)."}, "notes": ["The bands, and so the gap, were made self-consistent with spin–orbit coupling, with no atom moved.", "The crystal has an inversion, which with time reversal keeps every level twofold, so no band's spins are split.", "The remaining notes are on the crystal's structure and ground state.", "Where empty 5f levels set the gap, that in r²SCAN can be far narrower than a hybrid functional's, and we haven't tested it against measurement.", "With spin–orbit coupling a gap in r²SCAN is usually too narrow, so it needn't be nearer the real one than the gap without."], "structure": {"cell": {"a": 8.846}, "sites": [["Rb", "8c", 0.25, 0.25, 0.25], ["La", "4a", 0, 0, 0], ["Np", "4b", 0.5, 0.5, 0.5], ["O", "24e", 0.2717, 0, 0]], "relaxed_in": "r²SCAN", "starting_structure": "a calculated one from the Alexandria database"}, "values": {"r²SCAN_gap_without_the_coupling_eV": 1.36, "r²SCAN_gap_with_the_coupling_eV": 0.95, "valence_top_at": "Γ", "conduction_bottom_at": "L", "valence_spin_splitting_meV": 0, "valence_spin_splitting_coefficient_α_eV_Å": 0, "conduction_spin_splitting_meV": 0, "conduction_spin_splitting_coefficient_α_eV_Å": 0}, "ground_state": {"method": "r²SCAN", "program": "dft", "energy_above_hull_meV_per_atom": 14, "magnetic_order": "none"}, "notes_on_the_results": {"notes": ["Without the coupling, the valence edge at Γ is a threefold level. With it, the second pair of levels there lies under 1 meV lower than the first, and the third 569 meV lower. The closest fit to one threefold level has a split-off energy of 569 meV. That doesn't count as a value, since without the coupling another level lies only 239 meV beyond it, and may be among those pairs.", "Without the coupling, the conduction edge isn't a threefold level that lies clear of the other bands, so it gets no split-off energy."]}, "run_times": {"this_property": ["r²SCAN+SOC single point with band energies (10 atoms, 4×4×4 k-mesh, with a search for the band edges over many further k-points): 13 s on 16 vCPUs (AMD EPYC)."]}}